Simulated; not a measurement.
{"material": "amorphous Ge₁O₁.₇₁N₀.₁₉ on Si", "family": "amorphous insulators on silicon, germanium and other cubic channels", "design": {"channel": "Si", "host": "Ge", "guest": null, "share": 0.1, "nitrogen": 0.1}, "what": "one periodic stack of amorphous Ge₁O₁.₇₁N₀.₁₉ and Si(001), with two interfaces", "formula": "Ge44N10O89Si88", "method": "A stack is periodic, with two abrupt interfaces on Si(001), and has no native oxide, interlayer, hydrogen or fixed charge. The insulator has just enough extra anions to take the electrons of the faces' cut bonds. The insulator was melted and quenched between the faces by the learned potential PET-MAD, with every mass set to 25 u, under restraints that keep the channel whole, its back bonds free of anions, the anions apart and the film unpolarised. Then r²SCAN relaxed it for up to about eight steps at one k-point, with the channel's inner planes held, and lined up the two sides by the potentials at their atoms. The insulator's edges are medians over 6 cells of the glass alone, which PET-MAD quenched and r²SCAN relaxed. They are from PBE0 with 1/ε∞ of exact exchange, in one snapshot of PET-MAD's zero-point and 300 K vibrations. The channel's edges are HSE06's at r²SCAN's lattice, with the valence edge raised as spin–orbit coupling raises r²SCAN's. The code is our DFT code, but for the channel's lattice and spin–orbit shift and the glass's ε∞, which are VASP's.", "check_against_measurements": {"summary": "This method failed its check, against internal photoemission from one group on 12 channels and photoemission from seven groups on silicon. Between channels, a change in the insulator's conduction edge over the channel's valence edge was 0.68 eV off (root mean square), where 0.5 was allowed and predicting no change gives 0.70. A change of insulator was 0.69 eV off for electrons, against 0.64, and 0.87 for holes, against 0.92. Without silica, both were about twice as far off as predicting no change. Against internal photoemission, the conduction edges of insulators other than silica lay 0.5 eV too low on silicon, on average, and 0.5 eV too high on germanium. Barriers for holes were 0.7 eV too high on average, and Al₂O₃'s and HfO₂'s on silicon 0.9 to 2.3 eV too high. Nine of the alloy channels weren't compared, SiGe among them. The channel's gap, which the barrier for electrons subtracts, is unchecked, as are the density, the permittivity and the bonds.", "properties": {}}, "caveats": ["The potential feels no long-range field, and it sets where the ions near the interface end up, and so the interface's dipole. Melting eight pairs again in r²SCAN moved their mean barriers by up to 0.7 eV, and the standard errors leave that out.", "A stack has a gap if r²SCAN gives it over 0.3 eV at its one k-point. The others are averaged in, and the mean is unsound if they are the majority.", "By our own rule, a cell is partly crystallised if its cations' strongest Bragg peak is over half a perfect crystal's. Glassy ones have 0.15 to 0.4 of it, and some lie between.", "The hybrid's gaps of these glasses can miss those of real films by about 2 eV either way. Silica's is 9.9 eV against a measured 8.9 (Afanas'ev and Stesmans, 2000)."], "this_stack": {"electron_barrier_ev": 1.107, "hole_barrier_ev": 3.616, "r2scan_gap_at_one_k_point_ev": 1.109}, "mean_of_all_stacks": {"electron_barrier_ev": null, "hole_barrier_ev": null, "percent_with_a_gap": 40.0}, "partly_crystallised": false, "strongest_bragg_peak_of_the_cations": 0.185, "mean_atom_of_the_channel_faces": {"bonds_to_insulator_anions": 2.062, "bonds_to_insulator_cations": 0.0, "bonds_along_the_face": 0.0, "share_with_under_four_bonds": 0.0}, "largest_force_left_ev_angstrom": 1.187, "quench_ps": 14.4, "structure_from_learned_potential": {"lattice_angstrom": [[10.88, 0.0, 0.0], [0.0, 10.88, 0.0], [0.0, 0.0, 32.743]], "sites_fractional": [["Si", 0.9873, 0.9622, 0.4106], ["Si", 0.2772, 0.2715, 0.419], ["Si", 0.025, 0.5277, 0.4099], ["Si", 0.2244, 0.7318, 0.408], ["Si", 0.5191, 0.0257, 0.423], ["Si", 0.7607, 0.1955, 0.4289], ["Si", 0.4792, 0.4885, 0.4182], ["Si", 0.7853, 0.7539, 0.4128], ["Si", 0.1302, 0.3711, 0.3759], ["Si", 0.3789, 0.1235, 0.3776], ["Si", 0.1237, 0.8691, 0.3664], ["Si", 0.3762, 0.6229, 0.3737], ["Si", 0.6305, 0.3904, 0.3793], ["Si", 0.8762, 0.117, 0.3744], ["Si", 0.6251, 0.8723, 0.3807], ["Si", 0.8869, 0.6287, 0.3668], ["Si", 0.0002, 0.2494, 0.3342], ["Si", 0.2548, 0.0045, 0.3328], ["Si", 0.0019, 0.7519, 0.3263], ["Si", 0.2507, 0.4972, 0.3324], ["Si", 0.5064, 0.2503, 0.3358], ["Si", 0.7453, 0.9953, 0.3338], ["Si", 0.5026, 0.7527, 0.3347], ["Si", 0.7515, 0.5009, 0.3322], ["Si", 0.125, 0.125, 0.2907], ["Si", 0.375, 0.375, 0.2907], ["Si", 0.125, 0.625, 0.2907], ["Si", 0.375, 0.875, 0.2907], ["Si", 0.625, 0.125, 0.2907], ["Si", 0.875, 0.375, 0.2907], ["Si", 0.625, 0.625, 0.2907], ["Si", 0.875, 0.875, 0.2907], ["Si", 0.0, 0.0, 0.2492], ["Si", 0.25, 0.25, 0.2492], ["Si", 0.0, 0.5, 0.2492], ["Si", 0.25, 0.75, 0.2492], ["Si", 0.5, 0.0, 0.2492], ["Si", 0.75, 0.25, 0.2492], ["Si", 0.5, 0.5, 0.2492], ["Si", 0.75, 0.75, 0.2492], ["Si", 0.125, 0.375, 0.2077], ["Si", 0.375, 0.125, 0.2077], ["Si", 0.125, 0.875, 0.2077], ["Si", 0.375, 0.625, 0.2077], ["Si", 0.625, 0.375, 0.2077], ["Si", 0.875, 0.125, 0.2077], ["Si", 0.625, 0.875, 0.2077], ["Si", 0.875, 0.625, 0.2077], ["Si", 0.0, 0.25, 0.1661], ["Si", 0.25, 0.0, 0.1661], ["Si", 0.0, 0.75, 0.1661], ["Si", 0.25, 0.5, 0.1661], ["Si", 0.5, 0.25, 0.1661], ["Si", 0.75, 0.0, 0.1661], ["Si", 0.5, 0.75, 0.1661], ["Si", 0.75, 0.5, 0.1661], ["Si", 0.125, 0.125, 0.1246], ["Si", 0.375, 0.375, 0.1246], ["Si", 0.125, 0.625, 0.1246], ["Si", 0.375, 0.875, 0.1246], ["Si", 0.625, 0.125, 0.1246], ["Si", 0.875, 0.375, 0.1246], ["Si", 0.625, 0.625, 0.1246], ["Si", 0.875, 0.875, 0.1246], ["Si", 0.0017, 0.0003, 0.081], ["Si", 0.2493, 0.2507, 0.0815], ["Si", 0.9969, 0.5028, 0.0831], ["Si", 0.2514, 0.751, 0.0804], ["Si", 0.4959, 0.0047, 0.0832], ["Si", 0.7538, 0.2465, 0.0847], ["Si", 0.4993, 0.5008, 0.0822], ["Si", 0.7505, 0.7495, 0.0826], ["Si", 0.1221, 0.3789, 0.0417], ["Si", 0.3789, 0.1327, 0.0387], ["Si", 0.1278, 0.8811, 0.0372], ["Si", 0.3807, 0.6235, 0.0377], ["Si", 0.6306, 0.3726, 0.0454], ["Si", 0.8753, 0.1277, 0.0407], ["Si", 0.6248, 0.8789, 0.0441], ["Si", 0.8728, 0.6259, 0.0399], ["Si", 0.9759, 0.2788, 0.9998], ["Si", 0.281, 0.985, 0.9953], ["Si", 0.0188, 0.7302, 0.9985], ["Si", 0.2264, 0.5196, 0.9985], ["Si", 0.5299, 0.2419, 0.9983], ["Si", 0.7249, 0.0213, 0.0017], ["Si", 0.491, 0.7766, 0.9991], ["Si", 0.762, 0.4775, 0.0002], ["Ge", 0.5567, 0.8105, 0.6874], ["O", 0.6104, 0.4758, 0.6585], ["O", 0.5411, 0.521, 0.4622], ["O", 0.2221, 0.6719, 0.7394], ["O", 0.1156, 0.4029, 0.5167], ["O", 0.8585, 0.5317, 0.669], ["O", 0.6111, 0.0047, 0.9016], ["O", 0.5135, 0.1741, 0.6754], ["Ge", 0.4309, 0.2036, 0.7233], ["O", 0.2581, 0.4623, 0.9549], ["O", 0.3109, 0.9152, 0.7438], ["Ge", 0.4941, 0.9725, 0.8676], ["O", 0.837, 0.1616, 0.4693], ["Ge", 0.9971, 0.8378, 0.9085], ["O", 0.1283, 0.6297, 0.9916], ["N", 0.7275, 0.2733, 0.8122], ["O", 0.1221, 0.1375, 0.8853], ["Ge", 0.3543, 0.7578, 0.7481], ["Ge", 0.5021, 0.7121, 0.9066], ["Ge", 0.1865, 0.2598, 0.5137], ["Ge", 0.1077, 0.3586, 0.8373], ["O", 0.6039, 0.6955, 0.8653], ["O", 0.2927, 0.2389, 0.554], ["O", 0.7494, 0.6477, 0.4478], ["Ge", 0.6084, 0.065, 0.6546], ["Ge", 0.2023, 0.5244, 0.538], ["O", 0.802, 0.5192, 0.8221], ["O", 0.9009, 0.404, 0.7538], ["O", 0.3798, 0.3788, 0.4242], ["O", 0.3782, 0.8714, 0.9912], ["N", 0.4608, 0.9982, 0.4712], ["Ge", 0.2948, 0.3069, 0.6018], ["Ge", 0.7137, 0.4955, 0.5568], ["Ge", 0.7689, 0.0714, 0.7324], ["O", 0.7097, 0.3605, 0.5852], ["Ge", 0.1139, 0.6389, 0.8502], ["O", 0.9872, 0.2638, 0.8226], ["N", 0.8374, 0.1541, 0.9033], ["O", 0.7019, 0.5377, 0.7406], ["O", 0.051, 0.107, 0.6352], ["O", 0.052, 0.8738, 0.7407], ["O", 0.8843, 0.861, 0.4274], ["N", 0.4628, 0.7504, 0.5014], ["Ge", 0.0986, 0.2093, 0.6739], ["Ge", 0.0961, 0.9963, 0.499], ["O", 0.4481, 0.7089, 0.7071], ["Ge", 0.2061, 0.5481, 0.6422], ["Ge", 0.2677, 0.4603, 0.9019], ["Ge", 0.7057, 0.563, 0.6886], ["O", 0.1259, 0.5066, 0.6853], ["O", 0.8932, 0.1609, 0.7474], ["O", 0.4236, 0.3674, 0.7097], ["O", 0.702, 0.9667, 0.5076], ["Ge", 0.3614, 0.8618, 0.485], ["O", 0.4191, 0.837, 0.8864], ["Ge", 0.9799, 0.4725, 0.7047], ["Ge", 0.6915, 0.2109, 0.5686], ["O", 0.9413, 0.4715, 0.4472], ["Ge", 0.3526, 0.2277, 0.8503], ["N", 0.1472, 0.6739, 0.5355], ["N", 0.4948, 0.3286, 0.9598], ["O", 0.8112, 0.5975, 0.5822], ["O", 0.2577, 0.5994, 0.8734], ["N", 0.3548, 0.0676, 0.8679], ["O", 0.6872, 0.7184, 0.6742], ["O", 0.2282, 0.278, 0.6499], ["Ge", 0.5555, 0.0315, 0.5161], ["Ge", 0.6089, 0.1551, 0.8038], ["O", 0.6231, 0.1256, 0.9903], ["O", 0.124, 0.6721, 0.6234], ["O", 0.0815, 0.1425, 0.5211], ["O", 0.2841, 0.8297, 0.4386], ["N", 0.5295, 0.9164, 0.6453], ["Ge", 0.2188, 0.0127, 0.8985], ["O", 0.7515, 0.0457, 0.6803], ["Ge", 0.8349, 0.0559, 0.5117], ["O", 0.4583, 0.5577, 0.9164], ["O", 0.3353, 0.7868, 0.5966], ["O", 0.3053, 0.0423, 0.612], ["Ge", 0.5699, 0.44, 0.9312], ["O", 0.6565, 0.4021, 0.8876], ["Ge", 0.8784, 0.6771, 0.6238], ["O", 0.6845, 0.521, 0.9607], ["O", 0.1122, 0.7498, 0.8107], ["O", 0.9856, 0.315, 0.6856], ["Ge", 0.8369, 0.553, 0.7716], ["Ge", 0.9917, 0.1311, 0.919], ["Ge", 0.875, 0.2703, 0.786], ["O", 0.8359, 0.1548, 0.5533], ["O", 0.3746, 0.3501, 0.8848], ["O", 0.0042, 0.6839, 0.8845], ["O", 0.6767, 0.7329, 0.7888], ["O", 0.7681, 0.9504, 0.9618], ["O", 0.7931, 0.9451, 0.7645], ["Ge", 0.4164, 0.924, 0.6032], ["Ge", 0.4583, 0.4251, 0.662], ["O", 0.4444, 0.3414, 0.6153], ["Ge", 0.7734, 0.0045, 0.9097], ["O", 0.266, 0.0379, 0.95], ["O", 0.2439, 0.2274, 0.4649], ["O", 0.6439, 0.1093, 0.6055], ["O", 0.8534, 0.882, 0.8854], ["Ge", 0.5571, 0.6565, 0.8157], ["O", 0.588, 0.188, 0.5273], ["O", 0.9591, 0.7625, 0.9561], ["O", 0.6315, 0.1466, 0.7495], ["O", 0.2367, 0.2816, 0.8175], ["O", 0.4264, 0.732, 0.7956], ["O", 0.1231, 0.3917, 0.8892], ["O", 0.3613, 0.5529, 0.6517], ["O", 0.1539, 0.1173, 0.7148], ["O", 0.6241, 0.1354, 0.4295], ["O", 0.8718, 0.3814, 0.9875], ["O", 0.2106, 0.4533, 0.5936], ["Ge", 0.1815, 0.7589, 0.5797], ["O", 0.0779, 0.0151, 0.4457], ["O", 0.4785, 0.9622, 0.5561], ["O", 0.1825, 0.8992, 0.6685], ["O", 0.7722, 0.4447, 0.5088], ["O", 0.4856, 0.2432, 0.8196], ["O", 0.2335, 0.927, 0.513], ["O", 0.0215, 0.9821, 0.9388], ["O", 0.1262, 0.6293, 0.4266], ["Ge", 0.0802, 0.7227, 0.7595], ["O", 0.949, 0.9427, 0.5121], ["Ge", 0.4719, 0.5935, 0.508], ["N", 0.9583, 0.6213, 0.7407], ["O", 0.3476, 0.4907, 0.517], ["Ge", 0.7869, 0.4944, 0.4598], ["Ge", 0.6765, 0.4172, 0.836], ["Ge", 0.1565, 0.9893, 0.6252], ["O", 0.0968, 0.8965, 0.5865], ["O", 0.5764, 0.9049, 0.7306], ["O", 0.5562, 0.7522, 0.9552], ["O", 0.1544, 0.8685, 0.8876], ["O", 0.0805, 0.508, 0.8178], ["O", 0.5521, 0.4975, 0.8124], ["Ge", 0.6493, 0.8887, 0.7793], ["N", 0.5797, 0.9919, 0.8172], ["Ge", 0.1727, 0.9556, 0.7186], ["O", 0.0437, 0.2262, 0.9603], ["O", 0.5714, 0.5587, 0.549], ["O", 0.7299, 0.3536, 0.4234]]}, "structure_after_r2scan": {"lattice_angstrom": [[10.88, 0.0, 0.0], [0.0, 10.88, 0.0], [0.0, 0.0, 32.743]], "sites_fractional": [["Si", 0.9806, 0.9603, 0.4106], ["Si", 0.2772, 0.2706, 0.4189], ["Si", 0.0259, 0.5267, 0.4102], ["Si", 0.2215, 0.7296, 0.4078], ["Si", 0.5151, 0.0237, 0.4228], ["Si", 0.7555, 0.1936, 0.4286], ["Si", 0.4726, 0.4901, 0.4192], ["Si", 0.7832, 0.7507, 0.4129], ["Si", 0.1292, 0.3696, 0.3765], ["Si", 0.3773, 0.1232, 0.3776], ["Si", 0.1207, 0.8698, 0.3672], ["Si", 0.3732, 0.6219, 0.3731], ["Si", 0.6255, 0.3938, 0.3794], ["Si", 0.8727, 0.1161, 0.3743], ["Si", 0.6223, 0.8697, 0.3816], ["Si", 0.8863, 0.627, 0.3673], ["Si", 0.9992, 0.2485, 0.3343], ["Si", 0.2532, 0.0035, 0.3327], ["Si", 0.0011, 0.7511, 0.3265], ["Si", 0.2488, 0.4952, 0.3322], ["Si", 0.5056, 0.2511, 0.3359], ["Si", 0.7429, 0.9929, 0.334], ["Si", 0.5014, 0.7514, 0.3344], ["Si", 0.7508, 0.5, 0.3322], ["Si", 0.125, 0.125, 0.2907], ["Si", 0.375, 0.375, 0.2907], ["Si", 0.125, 0.625, 0.2907], ["Si", 0.375, 0.875, 0.2907], ["Si", 0.625, 0.125, 0.2907], ["Si", 0.875, 0.375, 0.2907], ["Si", 0.625, 0.625, 0.2907], ["Si", 0.875, 0.875, 0.2907], ["Si", 0.0, 0.0, 0.2492], ["Si", 0.25, 0.25, 0.2492], ["Si", 0.0, 0.5, 0.2492], ["Si", 0.25, 0.75, 0.2492], ["Si", 0.5, 0.0, 0.2492], ["Si", 0.75, 0.25, 0.2492], ["Si", 0.5, 0.5, 0.2492], ["Si", 0.75, 0.75, 0.2492], ["Si", 0.125, 0.375, 0.2077], ["Si", 0.375, 0.125, 0.2077], ["Si", 0.125, 0.875, 0.2077], ["Si", 0.375, 0.625, 0.2077], ["Si", 0.625, 0.375, 0.2077], ["Si", 0.875, 0.125, 0.2077], ["Si", 0.625, 0.875, 0.2077], ["Si", 0.875, 0.625, 0.2077], ["Si", 0.0, 0.25, 0.1661], ["Si", 0.25, 0.0, 0.1661], ["Si", 0.0, 0.75, 0.1661], ["Si", 0.25, 0.5, 0.1661], ["Si", 0.5, 0.25, 0.1661], ["Si", 0.75, 0.0, 0.1661], ["Si", 0.5, 0.75, 0.1661], ["Si", 0.75, 0.5, 0.1661], ["Si", 0.125, 0.125, 0.1246], ["Si", 0.375, 0.375, 0.1246], ["Si", 0.125, 0.625, 0.1246], ["Si", 0.375, 0.875, 0.1246], ["Si", 0.625, 0.125, 0.1246], ["Si", 0.875, 0.375, 0.1246], ["Si", 0.625, 0.625, 0.1246], ["Si", 0.875, 0.875, 0.1246], ["Si", 0.999, 0.0018, 0.0811], ["Si", 0.2465, 0.2537, 0.0828], ["Si", 0.9973, 0.5032, 0.0839], ["Si", 0.2491, 0.7532, 0.0811], ["Si", 0.498, 0.0006, 0.0844], ["Si", 0.7526, 0.239, 0.0823], ["Si", 0.4935, 0.5049, 0.0821], ["Si", 0.7504, 0.7501, 0.0833], ["Si", 0.1209, 0.3793, 0.0424], ["Si", 0.37, 0.1246, 0.0426], ["Si", 0.1253, 0.8823, 0.0379], ["Si", 0.3744, 0.6279, 0.0378], ["Si", 0.6157, 0.397, 0.0355], ["Si", 0.8732, 0.1255, 0.0379], ["Si", 0.6248, 0.877, 0.0442], ["Si", 0.8795, 0.6337, 0.0412], ["Si", 0.979, 0.2783, 0.0007], ["Si", 0.2757, 0.9817, 0.9964], ["Si", 0.0212, 0.733, 0.9983], ["Si", 0.2219, 0.5208, 0.0004], ["Si", 0.5191, 0.2158, 0.0017], ["Si", 0.7242, 0.0127, 0.0007], ["Si", 0.488, 0.7789, 0.0009], ["Si", 0.7818, 0.4932, 0.9989], ["Ge", 0.5467, 0.8121, 0.6875], ["O", 0.5984, 0.4909, 0.6571], ["O", 0.5274, 0.5359, 0.4628], ["O", 0.2132, 0.6639, 0.7395], ["O", 0.1257, 0.4058, 0.5117], ["O", 0.8497, 0.5282, 0.6703], ["O", 0.6069, 0.0061, 0.901], ["O", 0.501, 0.1802, 0.6754], ["Ge", 0.416, 0.2167, 0.7219], ["O", 0.2568, 0.4517, 0.9583], ["O", 0.3013, 0.9068, 0.7422], ["Ge", 0.4853, 0.967, 0.8694], ["O", 0.8304, 0.1623, 0.4696], ["Ge", 0.9921, 0.835, 0.9086], ["O", 0.127, 0.6304, 0.9888], ["N", 0.7181, 0.2665, 0.8152], ["O", 0.1161, 0.1366, 0.8855], ["Ge", 0.3457, 0.7499, 0.747], ["Ge", 0.5037, 0.7086, 0.9096], ["Ge", 0.1853, 0.2578, 0.512], ["Ge", 0.0958, 0.3487, 0.8391], ["O", 0.5993, 0.6884, 0.867], ["O", 0.2858, 0.2351, 0.5538], ["O", 0.7495, 0.6451, 0.4488], ["Ge", 0.5932, 0.0686, 0.6545], ["Ge", 0.2042, 0.5256, 0.5367], ["O", 0.7886, 0.5156, 0.8238], ["O", 0.8822, 0.3962, 0.755], ["O", 0.3751, 0.3803, 0.4282], ["O", 0.3758, 0.8724, 0.9908], ["N", 0.4536, 0.9969, 0.471], ["Ge", 0.2839, 0.3049, 0.6013], ["Ge", 0.7171, 0.4938, 0.5537], ["Ge", 0.7487, 0.0698, 0.7335], ["O", 0.6898, 0.3658, 0.5842], ["Ge", 0.1065, 0.6286, 0.852], ["O", 0.9825, 0.2511, 0.8208], ["N", 0.8312, 0.1566, 0.9072], ["O", 0.6906, 0.539, 0.7408], ["O", 0.0373, 0.1026, 0.636], ["O", 0.0435, 0.8674, 0.7439], ["O", 0.8799, 0.8587, 0.4287], ["N", 0.4419, 0.7601, 0.5116], ["Ge", 0.09, 0.2041, 0.6742], ["Ge", 0.0857, 0.0, 0.4991], ["O", 0.4394, 0.7054, 0.7055], ["Ge", 0.1895, 0.5461, 0.6391], ["Ge", 0.2478, 0.4446, 0.9056], ["Ge", 0.699, 0.5695, 0.6886], ["O", 0.1121, 0.5107, 0.6832], ["O", 0.8768, 0.1549, 0.748], ["O", 0.4134, 0.3792, 0.7079], ["O", 0.6919, 0.9692, 0.5104], ["Ge", 0.3513, 0.8644, 0.4858], ["O", 0.4159, 0.8294, 0.8888], ["Ge", 0.9701, 0.471, 0.7052], ["Ge", 0.6777, 0.2149, 0.5683], ["O", 0.9447, 0.4695, 0.4481], ["Ge", 0.3432, 0.2206, 0.8553], ["N", 0.1423, 0.6725, 0.5323], ["N", 0.5299, 0.3584, 0.9825], ["O", 0.8361, 0.5755, 0.5777], ["O", 0.2481, 0.5829, 0.8767], ["N", 0.3454, 0.06, 0.8711], ["O", 0.6815, 0.7265, 0.6768], ["O", 0.2168, 0.2754, 0.6493], ["Ge", 0.5439, 0.0333, 0.5164], ["Ge", 0.5963, 0.1508, 0.8062], ["O", 0.6151, 0.1137, 0.9877], ["O", 0.1036, 0.6664, 0.6182], ["O", 0.0736, 0.1477, 0.5204], ["O", 0.2818, 0.8253, 0.4393], ["N", 0.5157, 0.9193, 0.6458], ["Ge", 0.2061, 0.0091, 0.9014], ["O", 0.7329, 0.0459, 0.6815], ["Ge", 0.8243, 0.0602, 0.5126], ["O", 0.4654, 0.554, 0.9232], ["O", 0.3202, 0.7876, 0.5983], ["O", 0.2894, 0.0389, 0.6152], ["Ge", 0.5854, 0.4496, 0.9367], ["O", 0.6441, 0.3857, 0.8915], ["Ge", 0.8871, 0.6733, 0.6172], ["O", 0.7099, 0.5342, 0.9573], ["O", 0.1131, 0.7381, 0.8123], ["O", 0.982, 0.3114, 0.689], ["Ge", 0.824, 0.5444, 0.7727], ["Ge", 0.9862, 0.1339, 0.9201], ["Ge", 0.863, 0.2632, 0.7869], ["O", 0.8237, 0.1615, 0.5537], ["O", 0.3604, 0.3323, 0.8946], ["O", 0.9969, 0.6795, 0.8855], ["O", 0.6673, 0.7297, 0.7907], ["O", 0.7641, 0.9423, 0.9604], ["O", 0.7754, 0.9442, 0.7658], ["Ge", 0.4028, 0.9247, 0.6036], ["Ge", 0.4483, 0.4348, 0.6598], ["O", 0.4326, 0.3442, 0.6148], ["Ge", 0.7707, 0.0058, 0.9094], ["O", 0.2615, 0.0417, 0.952], ["O", 0.2437, 0.2168, 0.4641], ["O", 0.6354, 0.114, 0.6062], ["O", 0.8522, 0.8845, 0.8845], ["Ge", 0.549, 0.6507, 0.8173], ["O", 0.5755, 0.1905, 0.5271], ["O", 0.954, 0.7658, 0.957], ["O", 0.614, 0.1471, 0.7518], ["O", 0.2338, 0.283, 0.8217], ["O", 0.4193, 0.7225, 0.7948], ["O", 0.1032, 0.381, 0.8917], ["O", 0.3446, 0.5571, 0.6488], ["O", 0.1472, 0.1104, 0.7146], ["O", 0.6189, 0.134, 0.4305], ["O", 0.8812, 0.387, 0.988], ["O", 0.1949, 0.4481, 0.5922], ["Ge", 0.1729, 0.7604, 0.576], ["O", 0.07, 0.0149, 0.446], ["O", 0.4621, 0.9773, 0.558], ["O", 0.1571, 0.8894, 0.6689], ["O", 0.7639, 0.4331, 0.506], ["O", 0.4802, 0.2405, 0.8268], ["O", 0.2219, 0.9288, 0.5137], ["O", 0.0244, 0.983, 0.9378], ["O", 0.1254, 0.6283, 0.4278], ["Ge", 0.0729, 0.7147, 0.7613], ["O", 0.9393, 0.9482, 0.5137], ["Ge", 0.4713, 0.605, 0.5102], ["N", 0.9514, 0.6112, 0.7438], ["O", 0.3589, 0.4943, 0.5257], ["Ge", 0.7895, 0.4905, 0.4581], ["Ge", 0.667, 0.4099, 0.8394], ["Ge", 0.1402, 0.9828, 0.6257], ["O", 0.0837, 0.8938, 0.5855], ["O", 0.5593, 0.9026, 0.732], ["O", 0.5581, 0.7552, 0.9574], ["O", 0.1508, 0.8619, 0.8891], ["O", 0.0689, 0.498, 0.8202], ["O", 0.5422, 0.4908, 0.8162], ["Ge", 0.6333, 0.8836, 0.7802], ["N", 0.5635, 0.9869, 0.818], ["Ge", 0.1602, 0.9479, 0.719], ["O", 0.0464, 0.2256, 0.961], ["O", 0.5914, 0.5856, 0.5464], ["O", 0.7272, 0.3523, 0.4233]]}, "definitions": "The barrier for holes is the channel's valence edge less the insulator's, and that for electrons is the insulator's conduction edge less the channel's. By our own rule, the glass's valence edge passes over one filled level for every 20 anions, which in oxides usually puts it 0.2 to 0.7 eV under the highest, and with nitrogen can put it further. Its conduction edge passes over up to as many empty levels that are spread over fewer than ten atoms.", "notes_on_the_results": {"why_null": "Most of this design's stacks have no gap, so charge can cross their interfaces and pin the line-up. The mean barriers are left null, as are those of each stack with no gap."}, "run_times": ["r²SCAN and HSE06 on the channel's crystal in our DFT code (8 atoms): 26 s on 16 vCPUs (Intel Xeon).", "melt, quench and vibrations of the glass with PET-MAD, 6 runs (116 atoms): 1,190 to 2,680 s each on 4 vCPUs (AMD EPYC, Intel Xeon).", "r²SCAN relaxation of the glass in our DFT code, 6 runs (116 atoms): 173 to 667 s each on 16 vCPUs (AMD EPYC).", "levels of the glass in our DFT code, once with HSE06 and twice with dielectric-dependent PBE0, 6 runs (116 atoms): 464 to 934 s each on 16 vCPUs (AMD EPYC).", "melt and quench of the insulator on the channel with PET-MAD, 10 runs (231 atoms): 1,134 to 1,580 s each on 16 vCPUs (AMD EPYC).", "r²SCAN relaxation of the stack in our DFT code, 10 runs (231 atoms): 159 to 638 s each on 16 vCPUs (AMD EPYC, Intel Xeon)."]}